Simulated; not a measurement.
{"formula": "CoScF5", "space_group": "C2/c", "property": "magnetic ordering temperature, exchange couplings and magnons", "method": {"name": "r²SCAN+U (U = 2.3 eV on Co) fit to collinear orders' energies, with a classical Monte Carlo", "program": "The DFT code and UppASD 6.0.2", "known_error": "On oxides and fluorides with a U it was mostly too low, and came within a quarter of the measured ordering temperature for 7 of 9 in our first test but only 1 of 11 in a second, where it gave 0.1 to 2 times the measured one, and it was far too high for a ferromagnetic iodide."}, "notes": ["The couplings are from the energies of collinear orders, with the relaxed crystal held. 16 runs were made, in cells of up to 28 atoms. The k-meshes have 30 to 63 points.", "The magnons are from linear spin-wave theory without anisotropy.", "The Curie–Weiss temperature is much rougher than an ordering temperature, and can have the wrong sign where couplings compete.", "A coupling's neighbours are the number of such pairs that an atom of its first site has, on average.", "With the same couplings, quantum spins S would have mean-field and Curie–Weiss temperatures (S + 1)/S times as large as these classical ones.", "With a U the couplings and magnons may still be too strong. Classical spins order too low, which can hide that in the temperature.", "The remaining notes are on the crystal's structure and ground state.", "In our tests on five chlorides and bromides, the gap in r²SCAN with a U was up to 1.5 eV too narrow. We have tested no fluoride, whose gap may be several eV too narrow.", "r²SCAN+U can choose the wrong magnetic order, or give one to a crystal that really has none."], "caution": "Some of these results are doubtful; see the notes after them.", "structure": {"cell": {"a": 8.688, "b": 6.324, "c": 7.676, "beta": 116.09}, "sites": [["Co", "4e", 0, 0.4715, 0.25], ["Sc", "4a", 0, 0, 0], ["F", "4e", 0, 0.1194, 0.25], ["F", "8f", 0.0312, 0.3037, 0.9512], ["F", "8f", 0.2492, 0.4512, 0.361]], "relaxed_in": "r²SCAN+U (U = 2.3 eV on Co)", "starting_structure": "a calculated one from the Alexandria database"}, "values": {"neel_temperature_K": 3.3, "mean_field_temperature_K": 6.8, "curie_weiss_temperature_K": -6.5, "model_keeps_the_order": true, "magnon_bandwidth_meV": 1.2, "fastest_magnon_speed_km_per_s": 0.67, "slowest_magnon_speed_km_per_s": 0.09, "mean_spins_with_what_they_induce_μB": {"Co": 3.0}, "chief_couplings": [{"pair": "Co–Co", "distance_Å": 3.86, "neighbours": 2, "spins": "opposed", "J_meV": -0.67}, {"pair": "Co–Co", "distance_Å": 5.17, "neighbours": 2, "spins": "opposed", "J_meV": 0.0}, {"pair": "Co–Co", "distance_Å": 5.37, "neighbours": 4, "spins": "parallel", "J_meV": 0.01}, {"pair": "Co–Co", "distance_Å": 6.32, "neighbours": 2, "spins": "parallel", "J_meV": 0.0}, {"pair": "Co–Co", "distance_Å": 7.09, "neighbours": 2, "spins": "opposed", "J_meV": -0.19}]}, "ground_state": {"method": "r²SCAN+U", "program": "dft", "energy_above_hull_meV_per_atom": 82, "magnetic_order": "antiferromagnetic"}, "notes_on_the_results": {"notes": ["They are fitted to E = −Σ J e·e over pairs of unit vectors, so a positive J favours parallel spins. There are 7 couplings, out to 7.6 Å, which take in those of longer bonds. Of the couplings, 2 are too small to tell from none, and taken as none. The fit has no separate term for one bond within that reach, at 7.49 Å, so its coupling is either missing or taken in by others. The fit misses the energies by 0.00 meV per spin, where those energies span 1.7 meV per spin.", "All of one atom's couplings add up to: Co +1.75 meV. In such a sum each counts as positive where it favours this order. In the model, parallel spins lie 1.7 meV per spin above this order, with the structure held.", "In the model this order is stable against every small turn, so no spiral, canting or other order lies lower."]}, "run_times": {"this_property": ["r²SCAN+U single point, 2 runs (14 atoms, 63 k-points, spin-polarised): 13 to 18 s each on 4 vCPUs (AMD EPYC).", "r²SCAN+U single point, 14 runs (28 atoms, 30 k-points, spin-polarised): 10 to 18 s each on 16 vCPUs (AMD EPYC), summing to 3.2 min.", "UppASD, classical Heisenberg Monte Carlo temperature scan with the model's ground state and spin waves (2 spins and 12 couplings per cell, supercells of some thousands of spins): 44 s on 16 vCPUs (AMD EPYC).", "Together these used 66 vCPU-minutes."]}}